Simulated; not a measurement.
{"step": "AlCl3* → AlCl2* + Cl*", "face": "θ-CuAl₂(001)", "about": "Part of a network of reactions for the thermal atomic layer deposition of CuAl2 on itself. The slab was cut from the crystal at rev-vdW-DF2's lattice (a = 6.044, c = 4.870 Å), and is 7.1 Å thick, with its lowest 55% of atoms held and Al outermost. In rev-vdW-DF2 it had the lowest surface energy of 29 endings of 9 low-index faces that aren't polar, each in its smallest cell, at chemical potentials midway between those of the film's equilibria with its two neighbouring solids. In rev-vdW-DF2's tests of this slab with Cl, CO and an adatom, a finer k-mesh than the energies' moved an energy of adsorption by up to 0.07 eV (5.8%), a wider cell (where the site was the same) by 0.02 eV (1.8%), and more held layers by 0.10 eV (8.0%), where the percentages are of those energies' mean size. The film is taken to be this form of the crystal, though it may grow in another, or be amorphous.", "method": "Plane-wave PAW DFT in our DFT code. rev-vdW-DF2 made the structures and vibrations, from starts that learned potentials proposed, and r²SCAN+rVV10, optB88-vdW and RPBE are single points on those structures. optB88-vdW is close kin to rev-vdW-DF2, so their agreement shows little, and RPBE has no dispersion, so it binds large fragments too weakly. A star marks what is adsorbed. Each fragment is alone in its cell on a clean face, where a film that grows is crowded and rough. Energies are electronic, with no zero-point energy unless they say so. The slab is Al64Cu24, with its lowest 48 atoms held, in a cell of 1.46 nm² by 25 Å, with a dipole correction. Its k-mesh is 3×3 for structures and 3×3 for energies, which are extrapolated from a Gaussian smearing of 0.2 eV. Each energy had a search for lower electronic states. rev-vdW-DF2's also tested for a magnet, and the other methods have spin only where it found one. Wavenumbers are with the slab held still, so by the reduced mass the stretch of a bond to one of its atoms is too low, by up to about half where that atom is much the lighter. Reactants and products are each at their lowest found, and apart, from runs that aren't among those timed here. For a metal complex that any cycle doses, a whole silane, H2, O2, O3 and N2O, that is only among the forms in which it lands from the gas. Free molecules and solids were relaxed in rev-vdW-DF2 too, in cells and meshes of their own, and each method has one cutoff for them and the slab. Atoms count as bonded within 1.22 times the sum of their covalent radii plus 0.1 Å, and hollows of different stacking aren't told apart.", "search": "The learned potential PET-MAD began 18 scans and 40 guesses with the bonds half made, and refined the lowest, which it also tried at 24 other places. Another learned potential climbed from 32 copies of the lowest tops. DFT tried 4 of the lowest paths, and a lower one may exist. Moves between sites and conformers are taken to be faster than the step. One calculator jumped between all these structures, which is the likely cause of any warning on its trajectory's energy.", "known_errors": ["Against 15 barriers of small molecules on Ru, Rh, Ir and NiAl, derived from measurements (three are those of functionals that match molecular beams, one of them RPBE), the mean absolute error was 0.41 eV (46% of the mean size) in rev-vdW-DF2, 0.50 (55%) in r²SCAN+rVV10, 0.35 (39%) in optB88-vdW and 0.16 (18%) in RPBE. On average rev-vdW-DF2 put the 7 from the gas 0.56 eV (77%) too low, the 5 splittings on the surface 0.29 eV (31%) too low and the 3 recombinations 0.28 eV (22%) too high. In rev-vdW-DF2, 29 differences between them of over 0.2 eV (0.87 on average) were 58% off, and 86% had the right sign. So rev-vdW-DF2 missed our pass mark (0.2 eV and 25%, with differences under 50% off and 85% right in sign). RPBE met it. Trends between faces are barely tested. No measured case had a halogen, a precursor or a large ligand, or was on Mo or a silicide.", "In all 26 whole reactions that were checked against tabulated enthalpies (of metal halides, carbonyls and RuO₄), all four methods put the way from the gaseous precursor to the film too far uphill, by a mean 1.6 to 1.9 eV a molecule (47% to 57% of the mean size). Their spread doesn't show this error, and how it's shared among the steps is unknown.", "A random 162 steps were searched again on PET-MAD alone, about three times as hard and from another seed. In rev-vdW-DF2 its top was over 0.1 eV lower (about 14% of a typical barrier) in 24, and that much higher in 11. Only 10 of the lower ones were converged saddles that lead to the products, and those were at most 0.5 eV lower.", "As a test of the program alone, VASP made r²SCAN+rVV10 single points on the same structures for 1099 steps of smaller fragments without spin. Its barriers differed from our DFT code's by a mean 0.004 eV (0.6% of their mean size), and by at most 0.03."], "outcome": "The top is a saddle that was converged on DFT's forces, with a negative curvature along its mode. DFT relaxations from its two sides gave the structures before and after it. Those could stop at 0.05 eV/Å, so either may be a shelf and no true minimum.", "top_above_the_reactants_eV": {"rev-vdW-DF2": 0.28, "r²SCAN+rVV10": 0.33, "optB88-vdW": 0.28, "RPBE": 0.26, "range": "0.07 eV, 24% of their mean size (0.05 eV without RPBE)"}, "top_above_the_free_molecule_eV": {"rev-vdW-DF2": -1.55, "r²SCAN+rVV10": -1.47, "optB88-vdW": -1.64, "RPBE": -0.87, "range": "0.77 eV, 56% of their mean size (0.17 eV without RPBE)", "signs": "agree"}, "reaction_energy_eV": {"rev-vdW-DF2": 0.07, "r²SCAN+rVV10": 0.07, "optB88-vdW": 0.01, "RPBE": 0.0, "range": "0.07 eV, of values near zero (0.06 eV without RPBE)", "signs": "too near zero to tell"}, "rates": {"about": "By transition-state theory, at kT/h over the highest in free energy of the top and the two sides, with no tunnelling, diffusion or count of equivalent paths. Where two fragments meet, a constant is per site, and is to be multiplied by both coverages. The adsorbate's atoms vibrate harmonically on a rigid slab, with imaginary modes and those under 50 cm⁻¹ raised to that, which understates the entropy of what is loosely bound.", "°C": [200, 300, 400], "forward": {"rev-vdW-DF2_zero_point_change_to_the_top_eV": -0.02, "rev-vdW-DF2_prefactor_over_the_top_at_300_°C_per_s": "6.8e+12", "log10_rate_constant_per_s": {"rev-vdW-DF2": [10.0, 10.5, 10.9], "r²SCAN+rVV10": [9.4, 10.0, 10.5], "optB88-vdW": [10.0, 10.5, 10.8], "RPBE": [10.2, 10.7, 11.0], "range": [0.8, 0.7, 0.5], "range_without_RPBE": [0.6, 0.5, 0.4]}}, "backward": {"rev-vdW-DF2_zero_point_change_to_the_top_eV": -0.01, "rev-vdW-DF2_prefactor_over_the_top_at_300_°C_per_s": "2.8e+12", "log10_rate_constant_per_s": {"rev-vdW-DF2": [10.3, 10.7, 10.9], "r²SCAN+rVV10": [9.7, 10.2, 10.5], "optB88-vdW": [9.6, 10.1, 10.5], "RPBE": [9.7, 10.2, 10.6], "range": [0.7, 0.6, 0.4], "range_without_RPBE": [0.7, 0.6, 0.4]}}, "from_the_gas": {"about": "Of an ideal gas that is trapped at every collision, and then either leaves or takes this step, on 15 sites a nm².", "collisions_per_site_and_s_at_10_Pa": [7000.0, 6400.0, 5900.0], "log10_chance_per_collision": {"rev-vdW-DF2": [0.0, 0.0, 0.0], "r²SCAN+rVV10": [0.0, 0.0, 0.0], "optB88-vdW": [0.0, 0.0, 0.0], "RPBE": [0.0, 0.0, 0.0], "range": [0.0, 0.0, 0.0], "range_without_RPBE": [0.0, 0.0, 0.0]}}}, "in_rev-vdW-DF2": {"apart": {"AlCl3*": "Al to 1 Al; Cl to 1 Al (×2)", "AlCl2*": "Al to 2 Al; Cl to 1 Al", "Cl*": "Cl to 1 Al"}, "along_the_path": {"before": {"eV_against_the_top_on_the_structures_mesh": -0.28, "parting_Al1–Cl2_Å": 2.33, "bonded": "Al to 1 Al; Cl to 1 Al (×2)"}, "top": {"eV_against_the_top_on_the_structures_mesh": 0.0, "parting_Al1–Cl2_Å": 3.22, "bonded": "Al to 3 Al; Cl to 1 Al (×2)"}, "after": {"eV_against_the_top_on_the_structures_mesh": -0.04, "parting_Al1–Cl2_Å": 3.97, "bonded": "Al to 3 Al; Cl to 1 Al (×2)"}}, "at_the_top": {"bonds_to_the_slab_Å": {"Al1–Al(s)": [2.54, 3.04, 3.12], "Cl2–Al(s)": [2.22], "Cl4–Al(s)": [2.43]}, "own_bonds_Å": {"Al1–Cl3": 2.12, "Al1–Cl4": 2.3}, "bader_charge_e": -1.49, "bader_charges_e": {"Al1": 1.03, "Cl2": -0.83, "Cl3": -0.81, "Cl4": -0.88}, "work_function_eV": {"clean": 4.06, "with_it": 4.8}, "largest_move_of_a_slab_atom_Å": 0.44, "wavenumbers_cm-1": "60i 47 51 62 78 94 97 160 181 261 347 511", "structure_Å": "Al1 0.00 0.00 2.34; Cl2 -3.21 0.17 2.54; Cl3 0.80 0.72 4.17; Cl4 -0.27 -2.27 2.57; Al(s) -0.75 1.03 0.15; Al(s) 0.16 -2.12 0.18; Al(s) 2.05 -0.19 0.00; Al(s) -3.71 0.00 0.38"}}, "run_times": ["a search for a fragment's poses with the learned potential PET-MAD (92 atoms): 775 s on 16 vCPUs (AMD EPYC).", "a search for a step's saddles with the learned potential PET-MAD (92 atoms): 676 s on 16 vCPUs (AMD EPYC).", "rev-vdW-DF2 search for a saddle and its ends in our DFT code, with the learned potential PET-MAD choosing the steps, 2 runs (92 atoms): 472 to 984 s each on 16 vCPUs (AMD EPYC).", "rev-vdW-DF2 relaxation of a slab in our DFT code (88 atoms): 45 s on 16 vCPUs (AMD EPYC).", "rev-vdW-DF2 single point on a slab in our DFT code, with a search for lower electronic states, 3 runs (88 to 92 atoms): 29 to 308 s each on 16 vCPUs (AMD EPYC).", "r²SCAN+rVV10 single point on a slab in our DFT code, with a search for lower electronic states, 2 runs (88 to 92 atoms): 112 to 155 s each on 16 vCPUs (AMD EPYC).", "optB88-vdW single point on a slab in our DFT code, with a search for lower electronic states, 2 runs (88 to 92 atoms): 32 to 64 s each on 16 vCPUs (AMD EPYC).", "RPBE single point on a slab in our DFT code, with a search for lower electronic states, 2 runs (88 to 92 atoms): 34 to 51 s each on 16 vCPUs (AMD EPYC).", "searches for saddles and their ends with a learned potential, and not DFT (92 atoms): 18 s on one shared H100.", "rev-vdW-DF2 force constants of an adsorbate by finite differences in our DFT code (92 atoms): 730 s on 16 vCPUs (AMD EPYC)."]}